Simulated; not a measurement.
{"formula": "MgMo3S4", "space_group": "P-1", "property": "point defect", "of": {"defect": "P on S's site", "site": ["S", "2i", 0.2894, 0.3616, 0.636]}, "method": {"name": "r²SCAN supercell at one k-point, searched from several starting structures in PBEsol, corrected for its size, and set against HSE06's band edges", "program": "VASP 6.6.1, with our DFT code for the band edges and the permittivity, and pydefect 0.10.1 for the correction", "known_error": "Twenty-four acceptors' levels were 0.26 eV from measured ones on average, and mostly too deep; formation energies were 0.5 eV off for Schottky and Frenkel pairs, nearly all in halides, and a like calculation of neutral oxygen vacancies was 0.8 eV off."}, "notes": ["Only the nearest neighbours are listed, so longer bonds may be left out.", "The remaining notes are on the crystal's structure and ground state.", "The gap in r²SCAN is typically 20 to 30% too narrow, by our tests."], "caution": "Some of these results are doubtful; see the notes after them.", "values": {"host_band_gap_eV": 1.89, "stable_charges": [0, -1], "further_charges_may_be_stable": true, "transition_levels": [{"charges": "0/-1", "above_valence_band_eV": null, "below_conduction_band_eV": null}], "formation_energy_with_fermi_level_at_valence_band_top_eV": {"0": null, "-1": 2.06}, "formation_energy_with_fermi_level_in_mid_gap_eV": 1.12, "growth_for_these_energies": {"favours_the_defect": "most", "chemical_potentials_from_elements_at_0_K_eV": {"P": -1.33, "S": -1.42}, "in_equilibrium_with": ["solid MgS from the Materials Project", "solid MoP from the Materials Project"]}}, "structure": {"cell": {"a": 6.691, "b": 6.627, "c": 6.571, "alpha": 98.09, "beta": 90.94, "gamma": 100.07}, "sites": [["Mg", "2i", 0.1026, 0.291, -0.0169], ["Mo", "2i", 0.2359, 0.0313, 0.4164], ["Mo", "2i", 0.3962, 0.7282, 0.5411], ["Mo", "2i", 0.4562, 0.0957, 0.7694], ["S", "2i", 0.1128, 0.8767, 0.7312], ["S", "2i", 0.2101, 0.673, 0.2027], ["S", "2i", 0.2894, 0.3616, 0.636], ["S", "2i", 0.402, 0.2061, 0.1441]], "relaxed_in": "r²SCAN", "starting_structure": "a calculated one from the Materials Project"}, "ground_state": {"method": "r²SCAN", "program": "our DFT code", "energy_above_hull_meV_per_atom": 0, "magnetic_order": "none"}, "notes_on_the_results": {"notes": ["Charges from +1 to −1 were calculated, in a supercell of 48 atoms whose images lie 9.5 Å apart. There, at one mean-value k-point, away from Γ, VASP relaxed ten defect structures with PBEsol, and then, with r²SCAN, the best at each charge that the defect held. A relaxation stops, often at its first step in the second functional, once it is predicted to gain under 4 meV more in the first or 8 meV in the second, and that gain is counted. One that runs out of steps may have up to 50 meV left. The size correction (after Kumagai and Oba) uses a static permittivity of 15 to 26 by axis. Of three sites it is on the one that is lowest at a charge of −1, by 0.06 and 0.09 eV in PBEsol. Its other charges were started only there, and on another site its levels may differ. Of the four sites that S has, only three were calculated.", "Aligned by the mean electrostatic potential, HSE06's valence-band top lies 0.37 eV below r²SCAN's, and its conduction-band bottom 0.19 eV above r²SCAN's, whose gap is 1.33 eV with the supercell's settings. Unless it is said below, a deep level stays put while those edges move, so its depth changes by that edge's shift.", "The level (0/−1) isn't settled: at a charge of 0, the search for a trapped hole found only one that is spread over many atoms, whose depth this method can't give. It isn't known whether the defect can turn positive.", "At a charge of −1, it has 4 Mo at 2.42 to 2.54 Å and 1 Mg at 2.62 Å, where S had 4 Mo at 2.41 to 2.58 Å and 1 Mg at 2.68 Å.", "These further numbers aren't settled. A state at a charge of +1 isn't counted, since a carrier is too loosely held for this method to be trusted on its energy. A state at a charge of 0 isn't counted, since a carrier might trap itself more deeply. If they are counted, then by r²SCAN's own states, at +1, 0 and −1, (+1/0) lies 0.02 eV above the valence-band top, and (0/−1) lies 0.21 eV above the valence-band top. A carrier in a wide orbital is counted from its band edge there, and moves with it from r²SCAN to HSE06. The energy of so spread a hole depends on the cell. At its one k-point, the perfect crystal's highest filled level lies 0.10 eV below the valence-band top.", "These numbers aren't settled, and are only for information. With the Fermi level at the valence-band top, the formation energy came out at 2.02 eV or less at a charge of 0. A bound isn't a run's energy, but that of the next charge with a weakly bound carrier added.", "The remaining notes are on the crystal's structure and ground state.", "The crystal's relaxation moved far from the starting structure."]}, "run_times": {"this_property": ["Our DFT code, r²SCAN single point (16 atoms, 36 k-points): 9 s on 4 vCPUs (AMD EPYC).", "Our DFT code, HSE06 single point with band energies (16 atoms, 60 k-points, bands at 10 k-points): 6.1 min on 16 vCPUs (Intel Xeon).", "Our DFT code, r²SCAN single point with band energies (16 atoms, 80 k-points, bands at 4 k-points): 5 s on 16 vCPUs (AMD EPYC).", "Our DFT code, r²SCAN DFPT Γ-point phonons, permittivity and Born charges with their ground state (16 atoms, 90 k-points, further k-points of its own for the field's response): 74 s on 16 vCPUs (AMD EPYC).", "pydefect, finite-size charge corrections, 10 runs: 2 to 3 s each on 4 vCPUs (AMD EPYC), summing to 26 s.", "Its runs, timed or not, include those on the perfect crystal, and any on an element, but not those behind its hull of competing phases."]}}